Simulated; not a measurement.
{"formula": "TiP2", "space_group": "Pnma", "property": "surface energy and work function", "of": {"face": "(2 1 0)", "termination": "half a plane of P, with P at 0.15 Å beneath it as cut"}, "method": {"name": "r²SCAN on a slab", "program": "dft", "known_error": "In our r²SCAN tests, work functions were 0.2 eV too low on average and up to 0.7 (37 faces of 16 crystals), and five elements' mean surface energies within 21% of measurement; compounds' are untested."}, "notes": ["The surface stress is rough: in our test on one face of a metal, it went from 0.8 to 1.9 N/m with the mesh and the thickness.", "The cut leaves half of one plane on each side, and a face that ends in a whole plane can have very different values.", "The cut breaks 26.6 Ti–P (2.53 to 2.66 Å) and 18.6 P–P (2.34 to 2.58 Å) bonds per nm², for the two new faces together.", "The slab is bare and stoichiometric. A learned potential (PET-OMat) chose its cut and starting positions, from which r²SCAN relaxed it. A reconstruction may have been missed, and no other thickness was tried."], "values": {"surface_energy_J_per_m2": 1.12, "work_function_eV": 4.77, "tensile_surface_stress_averaged_over_directions_N_per_m": 1.1, "outer_atoms_move_out_from_slab_middle_A": {"P": -0.03}}, "structure": {"cell": {"a": 6.158, "b": 3.351, "c": 8.268}, "sites": [["Ti", "4c", 0.2329, 0.25, 0.166], ["P", "4c", 0.0884, 0.25, 0.8624], ["P", "4c", 0.1208, 0.25, 0.46]], "relaxed_in": "r²SCAN", "starting_structure": "a calculated one from the Materials Project", "slab": {"atoms": 60, "thickness_A": 11.3, "surface_cell": {"a": 8.27, "b": 9.1, "gamma": 90.0}}}, "ground_state": {"method": "r²SCAN", "program": "dft", "energy_above_hull_meV_per_atom": 0, "magnetic_order": "none"}, "notes_on_the_results": {"notes": ["Relaxing forms new P–P bonds of 2.26 Å in place of severed ones.", "Another cut of this face gives 1.1 J/m²."]}, "run_times": {"this_property": ["The learned potential PET-OMat, first guess at the structure, which DFT may not use (12 atoms): 12 s on 4 vCPUs (AMD EPYC).", "The learned potential PET-OMat, screening and relaxations of candidate slabs, 3 runs (at most 112 atoms): from 42 s (1 face) to 4.3 min (14 faces) on 16 vCPUs (AMD EPYC), summing to 5.9 min.", "r²SCAN relaxation in a fixed cell, 5 runs (cell with vacuum): from 23 s (24 atoms, 55 k-points, 6 steps) to 86 s (48 atoms, 33 k-points, 6 steps) on 16 vCPUs (AMD EPYC), summing to 4.9 min.", "r²SCAN single point, 9 runs: from 11 s (12 atoms, 1,224 k-points) to 83 s (48 atoms, 85 k-points, cell with vacuum) on 16 vCPUs (AMD EPYC), summing to 4.8 min.", "Together these used 4.2 vCPU-hours.", "These runs were for 5 cuts of its faces together."]}}